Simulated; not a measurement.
{"formula": "SnS2", "space_group": "P-3m1", "property": "relaxed structure and ground state", "method": {"name": "B3LYP", "program": "dft", "in_general": "The crystal is relaxed with density functional theory in a plane-wave PAW code, using B3LYP, a hybrid functional that was fitted to molecules, with a fifth of exact exchange, with spin. DFT starts from a learned potential's guess (PET-MAD or PET-OMat) where that lies near the starting structure, and from the starting structure too where the guess goes far. A few collinear magnetic orders are tried wherever a moment survives, and the relaxation keeps the starting symmetry unless such an order lowers it. All this is at 0 K, for perfectly ordered crystals, without zero-point energy, spin–orbit coupling, a Hubbard U or long-range dispersion forces. Here r²SCAN relaxes each crystal first and searches its magnetic orders. B3LYP then relaxes it again on a coarser k-mesh, and its energy is corrected to the usual mesh by the change that r²SCAN shows between the two. In HSE06, where we tested it, that leaves an error of about 2 meV per atom in an insulator, and up to 20 in a metal. Where both functionals give a crystal no moments and a gap of over 0.15 eV, and r²SCAN shows that the coarser mesh displaces its structure, that is corrected in the same way."}, "caution": "Some of these results are doubtful; see the notes after them.", "values": {"volume_Å3_per_atom": 35.67, "density_g_per_cm3": 2.84, "formation_energy_eV_per_atom": -0.345, "band_gap_eV": 2.77, "least_direct_gap_eV": 2.99, "magnetic_order": "none"}, "structure": {"cell": {"a": 3.74, "c": 8.835}, "sites": [["Sn", "1a", 0, 0, 0], ["S", "2d", "1/3", "2/3", 0.1643]], "relaxed_in": "B3LYP", "starting_structure": "a measured one from the Crystallography Open Database", "before_relaxation": {"space_group": "P-3m1", "cell": {"a": 3.646, "c": 5.893}, "sites": [["Sn", "1a", 0, 0, 0], ["S", "2d", "1/3", "2/3", 0.2473]]}}, "measured": ["Measured at 294 K: a = 3.646 Å and c = 5.893 Å (Dalton transactions, 2016; COD 7038079). The relaxed volume is 57.8% larger. In the measured cell, the relaxed fractional coordinates put every atom within 0.49 Å of its measured place."], "notes_on_the_results": {"notes": ["Relaxed SnS₂: space group P-3m1, 3 atoms in the primitive cell, 35.67 Å³ per atom, 2.84 g/cm³", "Neighbours: Sn has 6 S at 2.60 Å [SnS₆ octahedron]. S has 3 Sn at 2.60 Å. The shortest Sn–Sn distance is 3.74 Å.", "The strongest bonds, judged by their lengths, form layers, and the shortest contact between those is S–S at 6.31 Å.", "Formation energy: −0.345 eV per atom, from grey Sn (space group Fd-3m) and orthorhombic S₈ (space group Fddd).", "Magnetism: no moments.", "r²SCAN had relaxed the crystal to 24.44 Å³ per atom.", "Band gap (B3LYP): 2.77 eV, indirect, from a point near k = (0.15, 0, 0.07) to L. The least direct gap is 2.99 eV, at L. On this structure r²SCAN's gap is 1.95 eV, and its least direct gap is 2.15 eV. Here k is in the reciprocal axes of the conventional cell."], "on_the_method": {"caveats": ["Its layers, chains or molecules are all but unbound in this functional, so its volume probably depends on where the relaxation stopped."]}}, "run_times": {"this_calculation": ["The learned potential PET-MAD, first guess at the structure, which DFT may not use (3 atoms): 9 s on 4 vCPUs (Intel Xeon).", "r²SCAN single point, 3 runs (3 atoms): from 1 s (75 k-points) to 4 s (144 k-points, spin-polarised) on 4 vCPUs (Intel Xeon), summing to 8 s.", "r²SCAN relaxation, 2 runs (3 atoms): 8 s (144 k-points, 10 steps) and 10 s (600 k-points, 6 steps) on 4 vCPUs (Intel Xeon).", "B3LYP relaxation, 2 runs (3 atoms, 75 k-points): 13 s (2 steps) and 71 s (21 steps) on 16 vCPUs (Intel Xeon).", "r²SCAN single point with band energies, 3 runs (3 atoms, 108 k-points): from 2 s (bands at 15 k-points) to 9 s (bands at 38 k-points) on 4 vCPUs (Intel Xeon), summing to 14 s.", "B3LYP single point with band energies (3 atoms, 108 k-points, bands at 3 k-points): 9 s on 16 vCPUs (Intel Xeon).", "Together these used 28 vCPU-minutes."]}}